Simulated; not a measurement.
{"formula": "ZnPtF6", "space_group": "R-3", "property": "band gap", "method": {"name": "HSE06, without phonons or spin–orbit coupling, but for the values that name the coupling", "program": "dft", "known_error": "We have no test on such crystals, and in our tests on nine compounds of Pd, Pt or Ir without moments, none an oxide, fluoride or chloride, HSE06 missed the measured gap by 0.3 eV on average, either way."}, "notes": ["If this gap lies between the filled and the empty d levels of Pt, excitations within that shell can absorb light far below it.", "The change that spin–orbit coupling makes to the gap is from HSE06 made self-consistent with it.", "Coordinates of k are in the reciprocal axes of the conventional cell."], "structure": {"cell": {"a": 4.971, "c": 13.79}, "sites": [["Zn", "3a", 0, 0, 0], ["Pt", "3b", 0, 0, 0.5], ["F", "18f", 0.0084, 0.3556, 0.2488]], "relaxed_in": "r²SCAN", "starting_structure": "a measured one from the Crystallography Open Database"}, "values": {"band_gap_eV": 4.37, "gap_type": "direct", "valence_top_at": "zone-boundary point k = (0, 0.5, 1)", "conduction_bottom_at": "zone-boundary point k = (0, 0.5, 1)", "least_direct_gap_eV": 4.37, "band_gap_with_spin_orbit_eV": 4.28, "least_direct_gap_with_spin_orbit_eV": 4.28}, "ground_state": {"method": "r²SCAN", "program": "dft", "energy_above_hull_meV_per_atom": 0, "band_gap_eV": 2.71, "band_gap_with_spin_orbit_eV": 2.6, "magnetic_order": "none"}, "run_times": {"this_property": ["HSE06 single point with band energies, 2 runs (8 atoms, bands at 1 k-point): 8 s (50 k-points) and 25 s (98 k-points) on 16 vCPUs (AMD EPYC).", "HSE06+SOC single point with band energies (8 atoms, 50 k-points, bands at 1 k-point): 34 s on 16 vCPUs (AMD EPYC).", "Together these used 18 vCPU-minutes."]}}